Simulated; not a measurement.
{"formula": "Rb2HgSe2", "space_group": "Ibam", "property": "band gap under pressure", "method": {"name": "r²SCAN+rVV10, from cells of slightly less and more volume with the shape and atoms relaxed, at 0 K", "program": "dft", "known_error": "In our tests of r²SCAN on nine mostly stiff crystals without moments, the gap's dE/d ln V was on average 1.0 eV from the measured one and its dE/dP 7 meV per GPa, though a soft crystal's error per GPa can be many times that."}, "notes": ["The slopes leave out spin–orbit coupling, which can change them.", "The remaining notes are on the crystal's structure and ground state.", "The gap in r²SCAN+rVV10 is typically 20 to 30% too narrow, by our tests."], "values": {"gap_slope_with_pressure_meV_per_GPa": 96.9, "gap_slope_with_log_volume_eV": -2.13, "least_direct_gap_slope_with_log_volume_eV": -2.13, "hydrostatic_bulk_modulus_GPa": 22.0}, "structure": {"cell": {"a": 7.201, "b": 13.849, "c": 6.979}, "sites": [["Rb", "8j", 0.1776, 0.3569, 0], ["Hg", "4a", 0, 0, 0.25], ["Se", "8j", 0.1995, 0.1083, 0]], "relaxed_in": "r²SCAN+rVV10", "starting_structure": "a calculated one from the Alexandria database"}, "ground_state": {"method": "r²SCAN+rVV10", "program": "dft", "energy_above_hull_meV_per_atom": 8, "band_gap_eV": 1.72, "band_gap_with_spin_orbit_eV": 1.63, "magnetic_order": "none"}, "notes_on_the_results": {"notes": ["With 2% less and more volume (steps of 0.02 in ln V), and the shape and atoms relaxed, the pressure changes by +0.46 and −0.42 GPa, which is a bulk modulus of 22.0 GPa. Each 1% of volume changes a by 0.29%, b by 0.30% and c by 0.41%.", "The r²SCAN+rVV10 gap changes by +42 meV when squeezed and by −43 meV when stretched, so dE/d ln V is −2.13 eV and dE/dP is 96.9 meV per GPa.", "The gap stays direct, so the least direct gap has nearly the same slope.", "The remaining notes are on the crystal's structure and ground state.", "The crystal lies 8 meV per atom above another structure of this formula, one built by analogy with a form of Cs₂HgSe₂, in space group Pbam."]}, "run_times": {"this_property": ["r²SCAN+rVV10 relaxation in a fixed cell, 6 runs (10 atoms, 135 k-points): from 8 s (1 step) to 24 s (4 steps) on 16 vCPUs (Intel Xeon), summing to 98 s.", "r²SCAN+rVV10 single point with band energies, 3 runs (10 atoms, 32 k-points, bands at 37 k-points): 25 s each on 4 vCPUs (Intel Xeon), summing to 75 s.", "Together these used 31 vCPU-minutes."]}}